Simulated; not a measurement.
{"formula": "AgZn2", "space_group": "Cmcm", "property": "optical response and colour of a metal", "method": {"name": "r²SCAN", "program": "dft", "known_error": "In our tests on 21 metals, its reflectance near 633 nm missed the measured one by 4 percentage points in the median, but by 19 to 28 in copper, TiN and AuAl₂, and in an earlier test by 38 in VN."}, "notes": ["The spectrum is that of independent particles, without local fields or spin–orbit coupling. The free electrons' damping isn't calculated, but taken as 0.1 eV. The transitions between bands are smeared by 0.1 eV, and their lifetimes, which would smooth peaks and dips, are left out.", "A reflectance is a flat surface's at normal incidence, and the colour is that of its mirror reflection in daylight. They and ε are means over polarisations. The film is free-standing and has that mean ε, and the sunlight is AM1.5G. The sphere is far smaller than the wavelength, and a value for a range is a mean over photon energy. The dip is the lowest clear local minimum from 390 to 750 nm, and its place is only rough.", "r²SCAN puts the filled d bands of Ag too high, so any transitions from them begin too low, in a true metal by some tenths of an eV.", "The lowest plasmon is taken as the first energy at which ε₁ rises through zero with an ε₂ under 2, or under 5 if that zero is sharp. The strongest peak of energy loss can lie far higher. Over 8 eV ε₁ often grazes zero, so the plasmon can be many eV wide, and another zero could have counted. Its energy hasn't been tested against measurement."], "values": {"unscreened_plasma_energy_of_free_electrons_eV": 8.45, "least_unscreened_plasma_energy_over_polarisations_eV": 7.66, "polarisation_of_plasmon_and_onset": "along c", "lowest_plasmon_eV": 9.69, "interband_onset_eV": null, "reflectance_percent": {"450 nm": 67, "550 nm": 60, "633 nm": 61, "650 nm": 67}, "permittivity_at_633_nm": {"ε1": -7.9, "ε2": 12}, "dip_in_reflectance": {"wavelength_nm": 600, "reflectance_percent": 56}, "interband_ε2": {"0.5 eV": 44, "0.75 eV": 26, "1 eV": 21, "1.25 eV": 20, "1.5 eV": 18, "2 eV": 13, "3 eV": 16, "5 eV": 2.8}, "plasmonic_quality_−ε1/ε2_at_633_nm": 0.64, "colour_CIELAB": {"L*": 82, "a*": 1, "b*": -6, "C*": 6}, "sunlight_absorbed_by_an_opaque_piece_percent": 24, "daylight_through_a_10_nm_film_percent": 22, "width_of_hyperbolic_range_eV": 0.0, "absorption_of_a_small_sphere_in_water_um2_per_um3": {"400 to 700 nm": 13, "700 to 1350 nm": 2.5}, "mean_interband_ε2_from_800_to_2500_nm": 24}, "structure": {"cell": {"a": 8.569, "b": 4.776, "c": 4.416}, "sites": [["Ag", "4c", 0, 0.1896, 0.25], ["Zn", "8g", 0.1739, 0.6707, 0.25]], "relaxed_in": "r²SCAN", "starting_structure": "a calculated one from the Alexandria database"}, "ground_state": {"method": "r²SCAN", "program": "dft", "energy_above_hull_meV_per_atom": 9, "magnetic_order": "none"}, "notes_on_the_results": {"notes": ["The free electrons' plasma energy is 8.45 eV (7.7 along a, 8.7 along b and 8.9 along c). The plasmon is given for light polarised along c, where the crystal conducts best. With the transitions between bands, the lowest plasmon lies at 9.69 eV, where that polarisation's ε₁ rises through zero and ε₂, with the free electrons' part, is 1.6.", "Up to 8 eV, the mean ε₂ of the transitions between bands has a local peak of 21 at 2.4 eV. For light polarised along c, the ε₂ of the transitions between bands is already over 1 at 0.3 eV, the lowest energy that is looked at, so no onset is given. A clear window, in which it stays under 1 just above the plasmon, is looked for only where the plasmon lies under 5 eV.", "At 633 nm, by axis, ε is −11 + 13i along a, −3.7 + 8.8i along b and −8.8 + 15i along c. Depending on the polarisation, it reflects 68% along a, 51% along b and 63% along c, a contrast of 17 points.", "Between 0.5 and 5 eV, a small sphere of it in water absorbs with its most prominent peak at 1.95 eV, where its cross-section for each volume is 16 μm² per μm³ and ε is −4.2 + 8.5i for the polarisation that absorbs most. By 5 eV that cross-section has risen further, to 179. The sphere's plasmon needs ε₁ near −3.5 and a small ε₂.", "The remaining notes are on the crystal's structure and ground state.", "The crystal lies 9 meV per atom above another structure of this formula, one built by analogy with a form of AgBe₂, in space group Fd-3m."]}, "run_times": {"this_property": ["r²SCAN single point with independent-particle optics (6 atoms, 672 k-points, 336-point k-mesh for the optics, 73 bands, k·p interpolation between the k-points): 1.9 min on 4 vCPUs (Intel Xeon)."]}}